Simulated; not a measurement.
{"formula": "Ba6Pt2As", "space_group": "C2/m", "property": "orbital make-up of the electronic states", "method": {"name": "r²SCAN+rVV10, with Löwdin's projections of the states", "program": "our DFT code", "known_error": "In our tests on 61 crystals, our DFT code and VASP agreed within 0.05 eV on a centre and 1 point on a share nine times in ten, but another choice of orbitals often changes a share by 10 to 60% of itself, and typically moves a centre by 0.1 eV, or by 0.3 for an early metal's d and 0.7 for a metal's p."}, "notes": ["Our DFT code projects the states on free atoms' orbitals, made orthogonal by Löwdin's method, and our own script averages over energy, so counts and shares are approximate.", "The values leave out spin–orbit coupling."], "caution": "Some of these results are doubtful; see the notes after them.", "structure": {"cell": {"a": 20.16, "b": 4.617, "c": 9.291, "beta": 103.25}, "sites": [["Ba", "4i", 0.1634, 0, 0.1066], ["Ba", "4i", 0.1745, 0, 0.5699], ["Ba", "4i", 0.4913, 0, 0.7558], ["Pt", "4i", 0.3324, 0, 0.6611], ["As", "2a", 0, 0, 0]], "relaxed_in": "r²SCAN+rVV10", "starting_structure": "a calculated one from the Alexandria database"}, "values": {"filled_shells": null, "shares_at_the_fermi_level_percent": null}, "ground_state": {"method": "r²SCAN+rVV10", "program": "our DFT code", "energy_above_hull_meV_per_atom": 46, "magnetic_order": "ferromagnetic", "kind_of_order_is_decided_in_this_method": false}, "notes_on_the_results": {"notes": ["A run for this analysis departs from the ground state's: a moment differs by 0.41 μB. So one of the two isn't converged, or they are in different states. For that reason its figures, which follow, don't count as the crystal's values. Filled states per atom, of the shells that this analysis covers, with their centre, and in brackets their mean energies around the 10% and the 90% mark: Ba 5p, 6.0 electrons at −14.20 eV (−14.46 to −14.04); Pt 5d, 9.5 electrons at −3.02 eV (−3.29 to −2.85); As 4s, 1.8 electrons at −9.72 eV (−11.24 to −9.41); As 4p, 5.0 electrons at −1.87 eV (−2.64 to −1.17). Energies are from the Fermi level, and states are counted down to −12 eV, or −17 for Ba 5p, As 4s and As 4p. A shell may have gaps between its marks, and a little weight in a distant band can pull either one far out.", "A run for this analysis departs from the ground state's: a moment differs by 0.41 μB. So one of the two isn't converged, or they are in different states. For that reason its figures, which follow, don't count as the crystal's values. States at the Fermi level, per eV and per atom of each element: Ba 5d 0.433, Pt 5d 0.028, As 4s 0.023 and As 4p 0.183. So the states there are 62% Ba 5d, 1% Pt 5d, 1% As 4s, 4% As 4p and 32% in other orbitals. The d shell of Ba is wide enough to take in part of its neighbours' states, so its share can be too high. All the states, of both spins, per eV and atom: 0.466 at the Fermi level. Below it they average 0.463 over 0.3 eV and 0.391 over 1.5 eV, and above it 0.685 and 1.147. Within 1.5 eV of the Fermi level, and averaged over about 0.1 eV, that density is highest (1.66) at +1.05 eV. It is lowest (0.049) at −1.30 eV.", "The remaining notes are on the crystal's structure and ground state.", "The magnetic order is undecided, since no order with opposed spins was tried. DFT often gives a metal weak moments that the real one lacks, so this one's may not be real."]}, "run_times": {"this_property": ["Our DFT code, r²SCAN+rVV10 single point with density of states, 4 runs (9 atoms, 1,800-point k-mesh for the density of states, spin-polarised): from 7.7 min (256 k-points) to 13 min (864 k-points) on 16 vCPUs (AMD EPYC), summing to 38 min.", "Of these, the runs added for the analysis of the shells (methods run: r²SCAN+rVV10) used 5.6 vCPU-hours.", "Of these, the runs added for the analysis of the Fermi level (methods run: r²SCAN+rVV10) used 4.6 vCPU-hours.", "A calculation may also rest on runs that weren't added for it."]}}